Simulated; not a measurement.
{"material": "amorphous La₅₃Hf₂₃Zr₁₇Si₇ oxide", "nominal_atomic_percent": {"Hf": 8.41, "La": 19.38, "O": 63.44, "Si": 2.56, "Zr": 6.22}, "how_its_cells_were_made": "The learned potential PET-MAD-S 1.6 cooled 6 melts of about 103 atoms (starting temperature 3600 to 4400 K) at 80 to 97 K/ps, with its pressure corrected to DFT's, to 45% of their starting temperature, and then to 300 K in a few ps. VASP, in r²SCAN+rVV10 without spin, then relaxed each glass's atoms and volume at 0 K. Springs kept the hot anions from pairing. So fast a quench leaves more disorder than a real glass has, and the composition may really crystallise or unmix.", "cell": "Number 1 of 6. One cell's values scatter about the glass's.", "atoms_in_the_cell": {"Hf": 8, "La": 20, "O": 64, "Si": 3, "Zr": 6}, "structure": {"method": "A learned potential's quench, last relaxed in r²SCAN+rVV10 by our DFT code.", "cubic_cell_side_angstrom": 11.387, "positions_angstrom": {"Hf": [[1.45, 9.87, 5.15], [6.46, 0.23, 6.27], [0.71, 1.92, 5.01], [3.13, 1.34, 7.11], [8.39, 2.63, 4.66], [8.16, 8.19, 1.36], [9.08, 3.21, 10.09], [1.47, 6.73, 7.28]], "La": [[10.92, 2.96, 2.01], [7.58, 9.65, 9.27], [5.72, 1.81, 9.24], [7.33, 3.85, 1.62], [3.37, 3.95, 0.67], [1.11, 1.35, 9.93], [4.75, 9.79, 3.62], [10.63, 6.1, 3.82], [9.9, 0.37, 7.31], [9.38, 9.73, 4.4], [1.23, 8.58, 2.04], [4.04, 9.18, 7.23], [3.13, 6.4, 4.1], [6.24, 6.31, 9.72], [8.15, 0.34, 1.34], [9.39, 7.2, 7.27], [11.03, 3.92, 7.3], [4.22, 9.41, 11.0], [10.79, 6.29, 10.82], [6.98, 5.96, 4.55]], "O": [[6.12, 5.25, 7.19], [5.51, 8.61, 9.05], [4.23, 5.22, 2.35], [4.23, 4.57, 5.1], [8.27, 7.37, 9.32], [3.15, 8.68, 4.83], [0.16, 8.56, 4.22], [5.92, 5.1, 0.28], [0.63, 1.27, 3.12], [8.91, 1.94, 2.83], [3.99, 6.89, 11.12], [5.98, 9.78, 5.82], [1.35, 8.81, 7.01], [0.36, 3.72, 4.21], [7.63, 2.29, 11.11], [9.98, 4.85, 9.16], [11.31, 11.22, 5.36], [9.14, 9.49, 7.14], [2.74, 10.96, 6.27], [1.91, 4.75, 7.54], [3.39, 6.71, 6.58], [7.43, 3.79, 8.87], [9.6, 4.2, 0.39], [3.81, 8.41, 1.8], [3.1, 1.7, 9.11], [10.4, 10.09, 2.08], [7.55, 0.36, 8.12], [1.03, 1.75, 7.19], [6.18, 1.38, 2.01], [9.91, 7.21, 1.48], [10.31, 2.17, 8.95], [3.51, 2.36, 2.55], [6.0, 11.28, 11.1], [4.64, 2.12, 11.36], [10.1, 2.36, 5.78], [11.12, 10.71, 9.35], [8.8, 7.4, 4.86], [6.52, 3.47, 3.92], [8.59, 4.84, 6.55], [7.28, 6.45, 2.19], [4.1, 11.24, 1.42], [7.17, 2.68, 6.48], [4.54, 2.85, 7.23], [2.7, 10.07, 9.31], [2.22, 10.55, 3.31], [1.25, 6.38, 2.61], [1.41, 11.02, 0.49], [11.36, 6.14, 6.12], [8.79, 9.68, 11.32], [4.91, 0.21, 7.68], [1.77, 5.44, 10.74], [10.24, 1.05, 0.24], [7.63, 9.58, 2.65], [8.2, 0.49, 5.19], [5.19, 0.93, 4.87], [11.37, 7.28, 8.66], [2.52, 7.42, 9.05], [0.45, 8.62, 11.06], [6.42, 8.07, 0.27], [1.51, 2.42, 0.7], [5.31, 7.35, 3.66], [2.72, 2.21, 5.23], [4.02, 5.19, 9.24], [8.92, 4.42, 3.66]], "Si": [[7.32, 4.1, 7.26], [5.22, 0.88, 0.82], [2.99, 6.22, 10.03]], "Zr": [[4.55, 2.71, 4.21], [10.77, 10.47, 0.19], [2.21, 0.77, 1.98], [5.26, 6.79, 1.59], [3.97, 4.74, 7.13], [0.98, 9.14, 9.11]]}}, "density": {"method": "The volume that VASP's r²SCAN+rVV10 gave after the learned potential's quench.", "known_error": "It was 4% from the measured density (root mean square) in 45 oxide glasses and dense films.", "g_per_cm3": 6.59}, "thermal_conductivity": {"method": "Calculated by the harmonic theory of Allen and Feldman, in r²SCAN+rVV10 without spin, by our plane-wave PAW DFT code. That relaxed the cell's atoms again at its volume, to 0.003 eV/Å, and found its force constants by perturbation theory, at 500 eV and Γ. They were interpolated to 4×4×4 wavevectors, with the long-ranged forces of the Born charges. A mode's diffusivity sums its couplings to the others by the heat flux, and we gave that sum's delta function a Gaussian's standard deviation of 0.94 meV, which is four spacings of the lower half of the modes. The modes have Bose–Einstein statistics, and the structure is frozen at every temperature. Anharmonicity, the long free paths of sound waves, any electrons' heat and a film's interfaces are left out.", "known_error": "It usually reads low, and it failed its check on films. For about 55 bulk oxide glasses at room temperature, it gave a median 0.8 of the measured value, and 0.65 to 1.1 for eight in ten. About a quarter of those were measured as diffusivities, which we multiplied by our own heat capacities. For 19 oxide and nitride films the median was 0.8 too, but that range was 0.5 to 1.6, and it predicted the changes between one laboratory's films no better than assuming none. In–Zn and In–Ga–Zn oxides read 0.45 to 0.75, and no oxide of Hf or Zr could be checked. Other temperatures are nearly unchecked, and the cold values can be much lower still, as Si₃N₄'s was at 100 K.", "at_300_k_w_per_m_k": 0.749, "along_x_y_and_z_at_300_k_w_per_m_k": [0.769, 0.738, 0.741], "by_temperature_w_per_m_k": {"100 K": 0.405, "150 K": 0.544, "200 K": 0.64, "250 K": 0.705, "300 K": 0.749, "400 K": 0.802, "500 K": 0.83, "600 K": 0.846}}, "dielectric_response": {"method": "Perturbation theory in r²SCAN+rVV10 by our DFT code, on a shifted 2×2×2 mesh, with the ions' part from the harmonic modes at Γ. One soft mode can dominate that part in a cell.", "known_error": "These weren't themselves checked against measurements. In 356 oxide cells both constants were a median 2% above those of a method in VASP, whose static constant erred by about 25% against measured oxides. That one was 1.6 to 1.8 times too high for five of nine films with much La or Zr, and only 0.4 to 0.6 of the four highest measured constants, those of Nb₂O₅, SrTa₂O₆, LaLuO₃ and a bismuth borate.", "electronic_dielectric_constant": 4.2, "static_dielectric_constant": 22.8, "mean_born_charges_e": {"Hf": 4.79, "La": 4.14, "O": -2.51, "Si": 3.25, "Zr": 4.96}}, "run_times": ["r²SCAN+rVV10 relaxation, perturbation theory with a field and Allen–Feldman sums in our DFT code (101 atoms): 870 s on 16 vCPUs (AMD EPYC)."]}